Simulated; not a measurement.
{"formula": "Ga2SeS2", "space_group": "Cc", "property": "phonon spectrum", "method": {"name": "harmonic phonons by finite displacements in r²SCAN", "program": "The DFT code for the forces and phonopy 4.13 for the interpolation, with our own scripts for the force constants and sums", "known_error": "In our tests of r²SCAN on insulators without moments, the highest optical frequency at Γ, without any longitudinal shift, was typically 1.3% from the measured one (91 crystals) and the entropy at 298 K 1.2% (62), with nine in ten within about 6 and 4%, but one soft polar mode was 30% too low."}, "notes": ["The force constants are from frozen waves at 6 distinct wavevectors, on a superlattice that is at least 13 Å across.", "The LO–TO splitting is from Born charges and ε∞ found by perturbation theory with r²SCAN.", "The optical frequencies at Γ are without the shift of the longitudinal modes.", "The sums over the modes are given whether or not the crystal survives to each temperature, and leave out anharmonicity and thermal expansion.", "An instability between the calculated wavevectors could be missed, as could a weak one to a uniform strain.", "The Debye temperature is that of a Debye spectrum with the same mean frequency, and can lie far from the usual one, which rests on the sound waves.", "The dispersion's lines are in the reciprocal axes of the conventional cell, and run from Γ up to the wave that doubles the primitive cell. A point with * is interpolated, which is least sure for the lowest branches, and can make a real mode imaginary. At ζ = 0 the longitudinal modes have their shift for that direction.", "Wavevectors q are in the reciprocal axes of the conventional cell.", "The remaining notes are on the crystal's structure and ground state.", "The gap in r²SCAN is typically 20 to 30% too narrow, by our tests."], "structure": {"cell": {"a": 11.375, "b": 6.634, "c": 7.21, "beta": 121.1}, "sites": [["Ga", "4a", 0, 0.0601, 0], ["Ga", "4a", 0.1631, 0.3959, 0.4982], ["Se", "4a", 0.0225, 0.4151, 0.106], ["S", "4a", 0.2011, 0.0909, 0.6407], ["S", "4a", 0.3643, 0.4217, 0.123]], "relaxed_in": "r²SCAN", "starting_structure": "a calculated one from the Open Quantum Materials Database"}, "values": {"has_imaginary_modes": false, "highest_frequency_cm-1": 422, "optical_frequencies_at_gamma_cm-1": [65, 72, 86, 90, 103, 103, 120, 128, 139, 140, 160, 188, 220, 221, 224, 230, 236, 256, 273, 305, 325, 331, 338, 373, 376, 397, 397], "highest_longitudinal_frequency_at_gamma_cm-1": 422, "frequencies_at_zone_boundary_cm-1": {"q = (1/2, 1/2, 0)": [45, 58, 73, 78, 84, 88, 95, 99, 104, 111, 122, 129, 129, 150, 196, 221, 225, 230, 232, 234, 258, 276, 306, 327, 329, 344, 376, 383, 402, 416], "q = (1, 0, 0)": [52, 60, 66, 77, 84, 96, 104, 106, 108, 109, 122, 131, 140, 145, 202, 214, 219, 222, 227, 229, 257, 276, 307, 329, 334, 353, 376, 388, 397, 408], "q = (0, 0, 1/2)": [52, 52, 56, 56, 91, 91, 114, 114, 119, 119, 127, 127, 147, 147, 193, 193, 224, 224, 235, 235, 260, 260, 327, 327, 340, 340, 378, 378, 398, 398], "q = (1/2, 1/2, 1/2)": [53, 70, 72, 79, 84, 96, 99, 107, 110, 113, 120, 127, 135, 144, 197, 209, 221, 224, 234, 238, 259, 267, 324, 326, 337, 339, 375, 379, 402, 411], "q = (1, 0, 1/2)": [60, 60, 67, 67, 92, 92, 100, 100, 109, 109, 123, 123, 137, 137, 207, 207, 225, 225, 236, 236, 262, 262, 326, 326, 342, 342, 378, 378, 403, 403]}, "dispersion_cm-1": {"(ζ, 0, 0)": {"ζ = 0": [0, 0, 0, 65, 72, 86, 90, 103, 103, 121, 128, 140, 141, 160, 188, 220, 224, 225, 231, 236, 258, 273, 305, 325, 331, 362, 373, 381, 397, 408], "ζ = 1/2*": [35, 41, 56, 66, 84, 85, 92, 105, 114, 114, 122, 135, 137, 153, 194, 220, 220, 224, 230, 231, 258, 275, 306, 326, 333, 358, 375, 385, 397, 408], "ζ = 1": [52, 60, 66, 77, 84, 96, 104, 106, 108, 109, 122, 131, 140, 145, 202, 214, 219, 222, 227, 229, 257, 276, 307, 329, 334, 353, 376, 388, 397, 408]}, "(0, ζ, 0)": {"ζ = 0": [0, 0, 0, 65, 72, 86, 91, 103, 105, 120, 128, 139, 141, 163, 188, 221, 221, 230, 236, 243, 256, 277, 305, 327, 332, 338, 375, 376, 397, 422], "ζ = 1/2*": [49, 54, 75, 79, 83, 88, 89, 102, 103, 112, 116, 126, 136, 151, 201, 217, 224, 230, 231, 236, 258, 276, 306, 329, 330, 341, 375, 384, 402, 415], "ζ = 1": [52, 60, 66, 77, 84, 96, 104, 106, 108, 109, 122, 131, 140, 145, 202, 214, 219, 222, 227, 229, 257, 276, 307, 329, 334, 353, 376, 388, 397, 408]}, "(0, 0, ζ)": {"ζ = 0": [0, 0, 0, 66, 72, 90, 93, 103, 105, 120, 128, 139, 140, 160, 191, 220, 224, 227, 236, 241, 256, 273, 321, 325, 331, 351, 373, 382, 397, 397], "ζ = 1/4*": [30, 31, 63, 66, 68, 88, 95, 112, 113, 121, 126, 137, 143, 154, 189, 210, 224, 226, 236, 237, 257, 267, 323, 329, 332, 348, 375, 381, 398, 398], "ζ = 1/2": [52, 52, 56, 56, 91, 91, 114, 114, 119, 119, 127, 127, 147, 147, 193, 193, 224, 224, 235, 235, 260, 260, 327, 327, 340, 340, 378, 378, 398, 398]}}, "density_of_states": {"bin_width_cm-1": 25, "percent_of_modes": [0, 2, 9, 12, 13, 9, 1, 2, 8, 9, 6, 1, 3, 10, 1, 8, 5]}, "mean_frequency_cm-1": 204, "mean_frequency_by_element_cm-1": {"Ga": 178, "Se": 158, "S": 253}, "debye_temperature_of_the_mean_frequency_K": 391, "widest_gap_cm-1": 28, "branch_groups": [{"branches": 14, "range_cm-1": [0, 163], "kinetic_energy_percent": {"Ga": 48, "S": 30, "Se": 22}}, {"branches": 6, "range_cm-1": [188, 243], "kinetic_energy_percent": {"Se": 46, "Ga": 41, "S": 13}}, {"branches": 2, "range_cm-1": [255, 277], "kinetic_energy_percent": {"Ga": 46, "S": 45}}, {"branches": 4, "range_cm-1": [305, 362], "kinetic_energy_percent": {"S": 83, "Ga": 16}}, {"branches": 2, "range_cm-1": [373, 388], "kinetic_energy_percent": {"S": 63, "Ga": 37}}, {"branches": 2, "range_cm-1": [397, 422], "kinetic_energy_percent": {"S": 76, "Ga": 23}}], "zero_point_energy_meV_per_atom": 37.9, "vibrational_free_energy_meV_per_atom": {"50 K": 37, "100 K": 34, "200 K": 16, "298 K": -11, "600 K": -137, "1000 K": -363}, "vibrational_entropy_J_per_K_mol_atoms": {"50 K": 3.6, "100 K": 10.6, "200 K": 22.5, "298 K": 31.1, "600 K": 47.7, "1000 K": 60.2}, "isochoric_heat_capacity_J_per_K_mol_atoms": {"50 K": 6.7, "100 K": 13.7, "200 K": 20.3, "298 K": 22.6, "600 K": 24.3, "1000 K": 24.7}, "isochoric_specific_heat_at_298_K_J_per_g_K": 0.4, "mean_on_site_force_constant_N_per_m": {"Ga": 174, "Se": 141, "S": 148}, "rms_displacement_along_one_axis_at_298_K_Å": {"Ga": 0.105, "Se": 0.101, "S": 0.114}, "rms_displacement_along_one_axis_at_0_K_Å": {"Ga": 0.045, "Se": 0.043, "S": 0.055}, "rms_displacement_by_axis_at_298_K_Å": {"Ga": {"a": 0.107, "b": 0.105, "c": 0.1}, "Se": {"a": 0.108, "b": 0.099, "c": 0.095}, "S": {"a": 0.113, "b": 0.113, "c": 0.126}}}, "ground_state": {"method": "r²SCAN", "program": "dft", "energy_above_hull_meV_per_atom": 2, "magnetic_order": "none"}, "notes_on_the_results": {"notes": ["The zone's boundary is listed only where a wave doubles the cell. The softest mode there has 52% of its kinetic energy on Ga, 26% on Se and 22% on S."]}, "run_times": {"this_property": ["r²SCAN single point, 31 runs (10 atoms, 128 k-points): 35 to 93 s each on 4 vCPUs (Intel Xeon), summing to 32 min.", "r²SCAN single point, 107 runs (20 atoms, 64 k-points): 11 to 56 s each on 16 vCPUs, summing to 49 min.", "r²SCAN DFPT permittivity and Born charges with their ground state (10 atoms, 4×4×4 k-mesh, further k-points of its own for the field's response): 42 s on 16 vCPUs (Intel Xeon).", "phonopy, phonon spectrum and thermal properties from given force constants (10 atoms): 2 s on 4 vCPUs (AMD EPYC).", "phonopy, phonon density of states from given force constants (10 atoms): 2 s on 4 vCPUs (AMD EPYC).", "phonopy, phonon dispersion from given force constants (10 atoms): 1 s on 4 vCPUs (AMD EPYC).", "Together these used 15 vCPU-hours."]}}